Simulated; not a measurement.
{"formula": "TlBr", "space_group": "Pm-3m", "property": "the optical frequencies, with the atoms that move in each", "method": {"name": "lattice dynamics at Γ, starting from the crystal as relaxed in B3LYP", "program": "our DFT code", "run_in": "B3LYP", "as_run": ["Our DFT code calculated the vibrations at Γ by perturbation theory in B3LYP, for the relaxed crystal."], "by_quantity": ["highest phonon at Γ without LO–TO splitting: B3LYP; negative for an imaginary frequency, so the structure is unstable in this method"], "in_general": "The harmonic frequencies at the zone centre of the primitive cell are calculated in the ground state's own method and magnetic order, for a metal or an insulator. They leave out the longitudinal shift, anharmonicity and the rest of the zone, so they can't show that a crystal is stable. Against 15 or more crystals' measurements, r²SCAN's and HSE06's highest frequency was typically 2 or 3% off, more if soft. Our DFT code gives the force constants, or VASP the forces on displaced atoms, from which our own scripts take them. The scripts impose the crystal's symmetry and the acoustic sum rule, and find the modes.", "caveats": ["An imaginary frequency means that in B3LYP the crystal would distort along that vibration."]}, "notes": ["Our DFT code calculated the vibrations at Γ by perturbation theory in B3LYP, for the relaxed crystal."], "caution": "Some of these results are doubtful; see the notes after them.", "structure": {"cell": {"a": 4.143}, "sites": [["Tl", "1a", 0, 0, 0], ["Br", "1b", 0.5, 0.5, 0.5]], "relaxed_in": "B3LYP", "starting_structure": "a measured one from the Crystallography Open Database"}, "values": {"lowest_optical_vibration_at_Γ_in_cm⁻¹": -21, "highest_vibration_at_Γ_without_the_longitudinal_shift_in_cm⁻¹": -21}, "notes_on_the_results": {"notes": ["Optical vibrations at Γ in cm⁻¹: 21i (×3). Its kinetic energy is 72% Br and 28% Tl. In a polar crystal these are the transverse frequencies.", "An imaginary frequency means that in B3LYP the crystal would distort along that vibration. Moving the atoms along the vibration at 21i cm⁻¹ would lower the space group to P4mm, R3m or Amm2, or further, depending on how its components are combined.", "With an imaginary vibration, no element's frequency in step with its copies is given, nor the root mean square of all."]}, "run_times": {"this_calculation": ["Our DFT code, B3LYP DFPT Γ-point phonons with their ground state (2 atoms, 256 k-points): 51 s on 16 vCPUs (Intel Xeon)."]}}